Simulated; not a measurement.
{"formula": "FeGe2F6", "space_group": "C2/c", "property": "band gap", "method": {"name": "HSE06, without phonons or spin–orbit coupling", "program": "dft", "known_error": "In our tests on 44 magnetic insulators of 3d metals, HSE06 missed the measured gap, mostly an edge of absorption, by 0.7 eV on average, and was usually too wide."}, "notes": ["Coordinates of k are in the reciprocal axes of the conventional cell.", "The remaining notes are on the crystal's structure and ground state.", "r²SCAN+U+rVV10 can choose the wrong magnetic order, or give one to a crystal that really has none."], "caution": "The crystal's structure or ground state is in some doubt; see the notes after the results.", "values": {"band_gap_eV": 1.87, "gap_type": "indirect", "valence_top_at": "zone-boundary point k = (1, 0, −0.5)", "conduction_bottom_at": "Γ", "least_direct_gap_eV": 1.94, "least_direct_gap_at": "Γ", "sizes_of_the_largest_moments_within_atomic_spheres_μB": {"Fe": 3.51}}, "structure": {"cell": {"a": 12.156, "b": 8.614, "c": 5.333, "beta": 112.99}, "sites": [["Fe", "4e", 0, 0.1119, 0.25], ["Ge", "8f", 0.213, 0.3449, 0.1996], ["F", "8f", 0.0495, 0.2941, 0.0663], ["F", "8f", 0.1105, 0.0288, 0.632], ["F", "8f", 0.1732, 0.497, 0.4278]], "relaxed_in": "r²SCAN+U+rVV10 (U = 2.5 eV on Fe)", "starting_structure": "a calculated one from the Alexandria database"}, "ground_state": {"method": "r²SCAN+U+rVV10", "program": "dft", "energy_above_hull_meV_per_atom": 155, "band_gap_eV": 1.37, "magnetic_order": "antiferromagnetic"}, "notes_on_the_results": {"notes": ["The remaining notes are on the crystal's structure and ground state.", "The crystal's relaxation moved far from the starting structure."]}, "run_times": {"this_property": ["HSE06 single point with band energies (18 atoms, 36 k-points, bands at 4 k-points, spin-polarised): 86 s on 16 vCPUs (AMD EPYC)."]}}